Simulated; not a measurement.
{"formula": "BiSbSe3", "space_group": "Pnma", "property": "point defect", "of": {"defect": "Se vacancy", "site": ["Se", "4c", 0.2105, 0.25, 0.3049]}, "method": {"name": "r²SCAN+rVV10 supercell at one k-point, searched from several starting structures in PBEsol, corrected for its size, and set against HSE06's band edges", "program": "VASP 6.6.1, with our DFT code for the band edges and the permittivity, and pydefect 0.10.1 for the correction", "known_error": "Seven anion vacancies' levels were 0.6 eV from measured ones on average; formation energies were 0.5 eV off for Schottky and Frenkel pairs, nearly all in halides, and a like calculation of neutral oxygen vacancies was 0.8 eV off."}, "notes": ["Charges from +2 to 0 were calculated, in a supercell of 60 atoms whose images lie 11.6 Å apart. There, at one mean-value k-point, away from Γ, VASP relaxed nine defect structures with PBEsol, and then, with r²SCAN+rVV10, the best at each charge that the defect held. A relaxation stops, often at its first step in the second functional, once it is predicted to gain under 4 meV more in the first or 8 meV in the second, and that gain is counted. One that runs out of steps may have up to 50 meV left. The size correction (after Kumagai and Oba) uses a static permittivity of 16 to 128 by axis. Of three sites it is on the one that is lowest at a charge of +2, by 0.19 and 0.55 eV in PBEsol. Its other charges were started only there, and on another site its levels may differ.", "The remaining notes are on the crystal's structure and ground state.", "The ground state's band edges weren't searched for again with spin–orbit coupling, so its gap with that may be too wide. The ground state's two gaps alone don't show whether spin–orbit coupling has inverted the bands.", "Without spin–orbit coupling, the gap in r²SCAN+rVV10 of a compound of Pb, Bi or Po can be far wider than the real one, as it is in PbTe and Bi₂Te₃.", "With spin–orbit coupling a gap in r²SCAN+rVV10 is usually too narrow, unless the bands are inverted, so it needn't be nearer the real one than the gap without."], "caution": "Some of these results are doubtful; see the notes after them.", "structure": {"cell": {"a": 11.902, "b": 4.065, "c": 11.578}, "sites": [["Bi", "4c", 0.0098, 0.25, 0.1671], ["Sb", "4c", 0.3517, 0.25, 0.9546], ["Se", "4c", 0.0543, 0.25, 0.6293], ["Se", "4c", 0.2105, 0.25, 0.3049], ["Se", "4c", 0.3728, 0.25, 0.5556]], "relaxed_in": "r²SCAN+rVV10", "starting_structure": "a calculated one from the Materials Project"}, "values": {"host_band_gap_eV": 1.34, "stable_charges": [2, 0], "further_charges_may_be_stable": true, "transition_levels": [{"charges": "+2/0", "above_valence_band_eV": 1.04, "below_conduction_band_eV": 0.3}], "formation_energy_with_fermi_level_at_valence_band_top_eV": {"+2": -0.89, "0": 1.19}, "formation_energy_with_fermi_level_in_mid_gap_eV": 0.45, "growth_for_these_energies": {"favours_the_defect": "most", "chemical_potentials_from_elements_at_0_K_eV": {"Se": -0.48}, "in_equilibrium_with": ["the phases into which the crystal would decompose, in its place", "elemental Sb", "solid Sb₂Se₃ from the Materials Project"]}, "opposite_growth": {"chemical_potentials_from_elements_at_0_K_eV": {"Se": -0.01}, "in_equilibrium_with": ["the phases into which the crystal would decompose, in its place", "solid Sb₂Se₃ from the Materials Project", "solid SbSe₂ (structure by analogy)"], "adds_to_formation_energy_eV": 0.47}}, "ground_state": {"method": "r²SCAN+rVV10", "program": "our DFT code", "energy_above_hull_meV_per_atom": 5, "magnetic_order": "none"}, "notes_on_the_results": {"notes": ["Aligned by the mean electrostatic potential, HSE06's valence-band top lies 0.18 eV below r²SCAN+rVV10's, and its conduction-band bottom 0.10 eV above r²SCAN+rVV10's, whose gap is 1.06 eV with the supercell's settings. These values leave out spin–orbit coupling, which narrows the ground state's gap by 0.29 eV. Unless it is said below, a deep level stays put while those edges move, so its depth changes by that edge's shift.", "The level (+2/0) takes more than one electron at once (negative U), and there the charge +1 lies 0.29 eV higher by a hydrogen-like estimate.", "At a charge of +2, its 2 nearest Sb (at first 2.77 Å away) move about 0.3 Å outwards, and its nearest Bi (at first 2.87 Å away) moves about 0.4 Å outwards. At a charge of 0, its 2 nearest Sb (at first 2.77 Å away) move by up to 0.4 Å outwards and 0.4 Å inwards, and its nearest Bi (at first 2.87 Å away) moves about 0.6 Å inwards.", "These energies put the crystal 5 meV per atom above its competing phases of other formulas, which is within the functional's error, so it is taken as level with them, which narrows the chemical potentials' range or fixes them.", "No run was made at a negative charge, since the search stops where PBEsol shows no level of the defect's own for more electrons, so such a state isn't ruled out.", "A separate search, for the crystal's doping limits, found this defect lower, with a formation energy at the valence-band top of 3.48 eV at a charge of −2, though perhaps on another site. So a stable charge or a level may be missing or wrong here.", "With the Fermi level less than 0.44 eV above the valence-band top its energy is below zero, so it would form until it had pushed the Fermi level back."]}, "run_times": {"this_property": ["Our DFT code, r²SCAN single point (20 atoms, 20 k-points): 20 s on 4 vCPUs (Intel Xeon 6975P-C).", "Our DFT code, r²SCAN single point (20 atoms, 84 k-points): 15 s on 16 vCPUs (AMD EPYC).", "Our DFT code, r²SCAN single point with band energies, 3 runs (20 atoms, 20 k-points): from 13 s (bands at 22 k-points) to 21 s (bands at 54 k-points) on 16 vCPUs (AMD EPYC), summing to 50 s.", "Our DFT code, r²SCAN single point with band energies, 3 runs (20 atoms): from 18 s (20 k-points, bands at 10 k-points) to 28 s (32 k-points, bands at 4 k-points) on 4 vCPUs, summing to 72 s.", "Our DFT code, HSE06 single point with band energies (20 atoms, 32 k-points, bands at 3 k-points): 4.4 min on 32 vCPUs (AMD EPYC).", "Our DFT code, r²SCAN DFPT Γ-point phonons, permittivity and Born charges with their ground state (20 atoms, 40 k-points, further k-points of its own for the field's response): 49 min on 4 vCPUs (AMD EPYC 7R43).", "pydefect, finite-size charge corrections, 7 runs: 2 to 4 s each on 4 vCPUs (AMD EPYC), summing to 20 s.", "Its runs, timed or not, include those on the perfect crystal, and any on an element, but not those behind its hull of competing phases."]}}